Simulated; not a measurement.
{"formula": "LiGaO2", "space_group": "Pna2_1", "property": "Pockels effect", "method": {"name": "r²SCAN perturbation theory for χ⁽²⁾, the Raman tensors, the Born charges and the vibrations at Γ, in a clamped cell at 0 K and at low optical frequency", "program": "Our DFT code, with our own scripts for combining those by Veithen, Gonze and Ghosez's formula", "known_error": "In our tests on ten bulk crystals with gaps over 1.5 eV in r²SCAN, a main entry was typically 16% from the measured one and 0.6 to 1.3 times it, but three or four times off against films of AlN and GaN, and other entries were rougher."}, "notes": ["r is in Voigt's notation, with x, y and z along a, b and c. Symmetry gives the entries that aren't listed, and all change sign in the inverted crystal.", "Each largest value is over all polarisations of the light and directions of the field. The field's sense, which isn't given, is the one that makes r positive, and its parts' signs follow that.", "A field E changes the refractive index n by −n³rE/2.", "The remaining notes are on the crystal's structure and ground state.", "The gap in r²SCAN is typically 20 to 30% too narrow, by our tests."], "caution": "The crystal's structure or ground state is in some doubt; see the notes after the results.", "values": {"largest_r_pm_per_V": 1.61, "largest_n3r_pm_per_V": 8.97, "largest_n3r_over_the_permittivity_along_the_field_pm_per_V": 1.26, "of_the_largest_r": {"light_polarised": "along c", "field": "along c", "electrons_part_pm_per_V": 0.41, "ions_part_pm_per_V": 1.2, "clamped_permittivity_along_the_field": 7.14, "vibrations_that_give_most": [{"frequency_cm-1": 500, "part_pm_per_V": 1.45, "kinetic_energy": "79% on O and 16% on Ga"}, {"frequency_cm-1": 508, "part_pm_per_V": -0.43, "kinetic_energy": "93% on O"}, {"frequency_cm-1": 305, "part_pm_per_V": -0.28, "kinetic_energy": "68% on O, 21% on Ga and 10% on Li"}]}, "r_pm_per_V": {"r33": -1.61, "r23": 0.59, "r42": 0.56, "r13": 0.47, "r51": 0.32}, "electrons_parts_pm_per_V": {"r33": -0.41, "r23": 0.14, "r42": 0.14, "r13": -0.02, "r51": -0.02}, "ions_parts_pm_per_V": {"r33": -1.2, "r23": 0.45, "r42": 0.42, "r13": 0.49, "r51": 0.34}, "refractive_indices_for_light_polarised": {"along a": 1.773, "along b": 1.742, "along c": 1.772}}, "measured": ["Measured: refractive index 1.7768 (single crystal, at 500 nm, middle principal value).", "Measured: refractive index 1.72 (single crystal, at 2800 nm, greatest principal value, x and z indices not resolved).", "Measured: refractive index 1.7433 (at 1064 nm, greatest principal value).", "Measured: refractive index 1.7578 (single crystal, at 660 nm, middle principal value).", "Measured: refractive index 1.7589 (single crystal, at 620 nm, middle principal value).", "Measured: refractive index 1.7617 (single crystal, at 620 nm, greatest principal value)."], "structure": {"cell": {"a": 5.395, "b": 6.351, "c": 5.008}, "sites": [["Li", "4a", 0.0821, 0.1244, 0], ["Ga", "4a", 0.0827, 0.6261, -0.0043], ["O", "4a", 0.0699, 0.6133, 0.6259], ["O", "4a", 0.0912, 0.1375, 0.6052]], "relaxed_in": "r²SCAN", "starting_structure": "a measured one from the Crystallography Open Database"}, "ground_state": {"method": "r²SCAN", "program": "our DFT code", "energy_above_hull_meV_per_atom": 0, "magnetic_order": "none"}, "notes_on_the_results": {"notes": ["The electrons' response keeps r²SCAN's own gap, which is about 4.0 eV on its k-mesh, though a mesh can miss the band edges. The cell is clamped, as above its acoustic resonances, so the part that a piezoelectric strain adds is left out.", "The product n³r is largest for about the same light and field as r.", "The ratio of n³r to the clamped permittivity along the field is largest for about the same light and field as r.", "The remaining notes are on the crystal's structure and ground state.", "Only estimates put some other structures of this formula higher, so one may still be lower. They rest partly on a stored DFT result in ABINIT's r²SCAN, shifted by a fit to the scale of our DFT code's r²SCAN, and partly on a structure that a learned potential relaxed, and DFT didn't."]}, "run_times": {"this_property": ["Our DFT code, r²SCAN DFPT Raman tensors and χ⁽²⁾ with their ground state (16 atoms, 3×3×3 k-mesh, 100-point k-mesh for the density and further k-points of its own for the field's response): 30 s on 16 vCPUs (AMD EPYC).", "Our DFT code, r²SCAN DFPT Γ-point phonons, permittivity and Born charges with their ground state (16 atoms, 54 k-points, further k-points of its own for the field's response): 2.0 min on 4 vCPUs (Intel Xeon Platinum 8259CL).", "Together these used 16 vCPU-minutes."]}}